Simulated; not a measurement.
{"formula": "Ni2PdTe3", "space_group": "P2_1/m", "property": "band gap", "method": {"name": "HSE06, without phonons or spin–orbit coupling", "program": "dft", "known_error": "In our tests HSE06 closed several narrow gaps, of up to 0.3 eV, and an optical one of 0.75 eV. A zero can also be false where the real crystal has a lower symmetry."}, "notes": ["The calculation keeps the crystal's symmetry, so it could miss a gap that needs orbitals or charges to order, or atoms to pair."], "structure": {"cell": {"a": 7.277, "b": 3.738, "c": 9.634, "beta": 103.02}, "sites": [["Ni", "2e", 0.044, 0.25, 0.4196], ["Ni", "2e", 0.6139, 0.25, 0.1042], ["Pd", "2e", 0.2175, 0.25, 0.6985], ["Te", "2e", 0.585, 0.25, 0.8432], ["Te", "2e", 0.7293, 0.25, 0.5045], ["Te", "2e", 0.9618, 0.25, 0.1576]], "relaxed_in": "r²SCAN+rVV10", "starting_structure": "a calculated one from the Alexandria database"}, "values": {"band_gap_eV": 0.0, "band_gap_with_spin_orbit_eV": null}, "ground_state": {"method": "r²SCAN+rVV10", "program": "dft", "energy_above_hull_meV_per_atom": 51, "band_gap_eV": 0.0, "band_gap_with_spin_orbit_eV": 0.0, "magnetic_order": "none"}, "notes_on_the_results": {"notes": ["HSE06 with spin–orbit coupling wasn't run, since so plain a metal would have no gap with it either."]}, "run_times": {"this_property": ["HSE06 single point with band energies (12 atoms, 70 k-points, bands at 11 k-points): 1.7 min on 16 vCPUs (Intel Xeon).", "HSE06 single point (12 atoms, 70 k-points): 2.1 min on 16 vCPUs (Intel Xeon).", "Together these used 60 vCPU-minutes."]}}